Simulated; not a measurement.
{"formula": "Ti6MnBi2", "space_group": "P-62m", "property": "magnetic moments under pressure", "method": {"name": "r²SCAN, from cells of slightly less and more volume with the shape and atoms relaxed, at 0 K", "program": "dft", "known_error": "In our tests of r²SCAN on three strongly magnetic metals, the net moment's fall with pressure was within 12% of the measured one in two of them, but three times too small in YFe₂, and in 29 crystals whose d ln m/d ln V was 1 or more, another meta-GGA found no magnetic order in half, and typically differed by a factor of two in the rest."}, "notes": ["The values leave out spin–orbit coupling.", "The remaining notes are on the crystal's structure and ground state.", "A non-collinear magnetic order, of which none was calculated, may be lower.", "r²SCAN can give a metal moments that are too large, or that the real one lacks, and can choose the wrong order."], "caution": "The crystal's structure or ground state is in some doubt; see the notes after the results.", "values": {"log_moment_slope_with_log_volume": 3.5, "hydrostatic_bulk_modulus_GPa": 94.3}, "structure": {"cell": {"a": 7.391, "c": 3.549}, "sites": [["Ti", "3f", 0.3753, 0, 0], ["Ti", "3g", 0.7661, 0, 0.5], ["Mn", "1a", 0, 0, 0], ["Bi", "2d", "1/3", "2/3", 0.5]], "relaxed_in": "r²SCAN", "starting_structure": "a calculated one from the Open Quantum Materials Database"}, "ground_state": {"method": "r²SCAN", "program": "dft", "energy_above_hull_meV_per_atom": 77, "magnetic_order": "antiferromagnetic"}, "notes_on_the_results": {"notes": ["With 2% less and more volume (steps of 0.02 in ln V), and the shape and atoms relaxed, in the same magnetic order, the pressure changes by +1.98 and −1.79 GPa, which is a bulk modulus of 94.3 GPa. Each 1% of volume changes a by 0.21% and c by 0.57%.", "The integral of the spin density's size, which is 0.49 μB per atom, changes by −6.77% when squeezed and by +7.23% when stretched, so d ln m/d ln V is 3.50.", "The remaining notes are on the crystal's structure and ground state.", "In its magnetic order, a distortion shifts atoms by up to 0.01 Å, which is averaged out in the structure that is given."]}, "run_times": {"this_property": ["r²SCAN relaxation in a fixed cell, 8 runs (18 atoms, 264 k-points, spin-polarised): from 45 s (3 steps) to 2.4 min (4 steps) on 16 vCPUs, summing to 10 min."]}}